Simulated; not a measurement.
{"formula": "Sr5Ga6O14", "space_group": "P2_1/c", "property": "dielectric response", "method": {"name": "r²SCAN perturbation theory, at 0 K", "program": "dft", "known_error": "In our tests against measurements, in r²SCAN, electronic permittivities of main-group and closed-shell compounds were typically 4% too high (65 crystals), and static ones under 20 were 4% off (85, mostly measured at room temperature)."}, "notes": ["The indices and the reflectance, at normal incidence, hold well below the gap and above the vibrations, and the polarisability is by Clausius and Mossotti's relation. A single permittivity is a mean over directions, and the single index and the reflectance follow from the mean electronic permittivity. The principal indices are listed lowest first, and the birefringence is their spread.", "Tensors have x along a and y in the plane of a and b, and a Born tensor is that of the atom at its site's listed position, with a row for each direction of the field. An element's sites are numbered in the structure's order.", "The listed frequencies are harmonic, at Γ and transverse, with each degenerate set given once. Stability away from Γ wasn't calculated.", "The remaining notes are on the crystal's structure and ground state.", "The measured crystal that matches it was made under high pressure, and may be only metastable at normal pressure.", "The gap in r²SCAN is typically 20 to 30% too narrow, by our tests."], "structure": {"cell": {"a": 8.155, "b": 8.191, "c": 10.895, "beta": 92.34}, "sites": [["Sr", "2a", 0, 0, 0], ["Sr", "4e", 0.1594, 0.09, 0.469], ["Sr", "4e", 0.4083, 0.7477, 0.0026], ["Ga", "4e", 0.1043, 0.7286, 0.7394], ["Ga", "4e", 0.2688, 0.0862, 0.753], ["Ga", "4e", 0.3867, 0.0597, 0.2122], ["O", "4e", 0.1015, 0.1816, 0.8378], ["O", "4e", 0.1058, 0.7208, 0.9056], ["O", "4e", 0.1631, 0.5774, 0.1618], ["O", "4e", 0.228, 0.5819, 0.6514], ["O", "4e", 0.3369, 0.2381, 0.6387], ["O", "4e", 0.4133, 0.0586, 0.3772], ["O", "4e", 0.4243, 0.0104, 0.8654]], "relaxed_in": "r²SCAN", "starting_structure": "a measured one from the Crystallography Open Database"}, "values": {"static_permittivity": 10.8, "electronic_permittivity": 3.26, "ionic_permittivity": 7.57, "refractive_index": 1.81, "principal_refractive_indices": [1.802, 1.806, 1.813], "birefringence": 0.011, "reflectance_below_the_gap": 0.083, "electronic_polarisability_Å3_per_formula_unit": 37.3, "static_permittivity_tensor": [[12.2, 0, -0.18], [0, 12.2, 0], [-0.18, 0, 8.18]], "electronic_permittivity_tensor": [[3.26, 0, -0.02], [0, 3.26, 0], [-0.02, 0, 3.27]], "born_charges_e": [{"site": "Sr1", "mean": 2.53, "tensor": [[2.28, -0.21, 0.06], [-0.18, 2.56, -0.24], [0.07, -0.2, 2.76]]}, {"site": "Sr2", "mean": 2.48, "tensor": [[2.46, -0.08, -0.08], [-0.01, 2.34, -0.13], [-0.15, -0.06, 2.63]]}, {"site": "Sr3", "mean": 2.46, "tensor": [[2.46, -0.12, 0.03], [-0.1, 2.4, 0], [0.02, -0.03, 2.52]]}, {"site": "Ga1", "mean": 2.61, "tensor": [[2.59, 0.09, -0.08], [0.08, 2.65, -0.03], [0, -0.05, 2.6]]}, {"site": "Ga2", "mean": 2.68, "tensor": [[2.92, -0.11, 0.04], [-0.02, 2.81, -0.03], [-0.02, 0.06, 2.32]]}, {"site": "Ga3", "mean": 2.59, "tensor": [[2.62, -0.09, -0.07], [-0.03, 2.72, 0.03], [0.01, -0.01, 2.43]]}, {"site": "O1", "mean": -2.09, "tensor": [[-2.46, 0.27, 0.01], [0.22, -1.88, -0.17], [0.09, -0.19, -1.91]]}, {"site": "O2", "mean": -1.97, "tensor": [[-1.81, 0, 0.05], [0.05, -1.9, 0.04], [0.04, 0.05, -2.21]]}, {"site": "O3", "mean": -2.04, "tensor": [[-1.7, 0.38, -0.06], [0.44, -2.5, -0.2], [-0.09, -0.1, -1.93]]}, {"site": "O4", "mean": -2.01, "tensor": [[-2.19, 0.51, 0.02], [0.53, -2.04, -0.04], [-0.08, 0.04, -1.81]]}, {"site": "O5", "mean": -2.0, "tensor": [[-1.69, -0.38, 0.11], [-0.45, -2.4, -0.09], [0.08, -0.1, -1.91]]}, {"site": "O6", "mean": -2.01, "tensor": [[-2.02, -0.07, 0.08], [-0.08, -1.71, -0.08], [0.13, -0.11, -2.3]]}, {"site": "O7", "mean": -1.96, "tensor": [[-2.31, 0.36, -0.08], [0.27, -1.78, 0.11], [-0.08, 0.09, -1.8]]}], "infrared_active_frequencies_cm-1": [60, 61, 68, 70, 81, 86, 90, 95, 103, 108, 113, 117, 122, 129, 134, 136, 139, 152, 153, 159, 168, 174, 180, 180, 189, 191, 196, 201, 202, 208, 210, 221, 226, 230, 233, 244, 245, 246, 264, 273, 275, 289, 294, 304, 308, 337, 341, 350, 387, 390, 410, 452, 454, 480, 480, 488, 499, 504, 515, 518, 523, 600, 601, 623, 630, 640, 641, 655, 655, 678, 704, 707, 717, 756, 758], "permittivity_that_each_adds": [0.03, 0.02, 0.36, 0.26, 0.5, 0.53, 0.02, 0.05, 0.45, 0.04, 0.03, 0.02, 0.0, 0.23, 0.04, 0.0, 0.13, 0.24, 0.05, 0.01, 0.11, 0.0, 0.05, 0.03, 0.02, 0.12, 0.02, 0.11, 0.01, 0.02, 0.03, 0.31, 0.05, 0.06, 0.21, 0.09, 0.28, 0.28, 0.39, 0.03, 0.63, 0.02, 0.11, 0.06, 0.01, 0.17, 0.14, 0.08, 0.01, 0.0, 0.03, 0.03, 0.02, 0.09, 0.0, 0.02, 0.02, 0.02, 0.31, 0.02, 0.01, 0.2, 0.11, 0.01, 0.1, 0.06, 0.01, 0.01, 0.05, 0.0, 0.01, 0.01, 0.0, 0.0, 0.01], "other_optical_frequencies_cm-1": [48, 73, 76, 80, 83, 96, 99, 105, 118, 120, 121, 124, 127, 132, 149, 157, 158, 161, 165, 174, 175, 183, 184, 187, 198, 199, 202, 207, 220, 229, 231, 238, 245, 248, 254, 264, 266, 278, 286, 295, 302, 304, 339, 356, 364, 374, 410, 413, 466, 469, 477, 480, 494, 495, 507, 509, 523, 569, 603, 604, 631, 633, 643, 645, 655, 684, 685, 707, 715, 734, 757, 765], "highest_polar_longitudinal_frequency_cm-1": 766}, "ground_state": {"method": "r²SCAN", "program": "dft", "energy_above_hull_meV_per_atom": 4, "magnetic_order": "none"}, "notes_on_the_results": {"notes": ["Of the 7.57 that the ions add to the mean permittivity, 0.63 comes from the vibration at 275 cm⁻¹ (kinetic energy 68% O and 25% Ga). The lowest vibration that adds 0.1 or more is at 68 cm⁻¹ (61% Sr, 25% Ga and 14% O), and adds 0.36. The polar vibrations' mean frequency, weighted by what each adds and taken over inverse squares, is 132 cm⁻¹.", "The lowest optical vibration's kinetic energy is 45% Ga, 29% Sr and 26% O, and the highest one's 93% O.", "The structure's symmetry forbids piezoelectricity."]}, "run_times": {"this_property": ["r²SCAN DFPT Γ-point phonons, permittivity and Born charges with their ground state (50 atoms, 18 k-points, 32-point k-mesh for the field's response in a reduced basis): 51 min on 16 vCPUs (AMD EPYC)."]}}